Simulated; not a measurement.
{"formula": "Mn2TiO4", "space_group": "P4_322", "property": "refractive index and optical absorption", "method": {"name": "r²SCAN+U by independent particles, moved to HSE06's gap, without excitons, local fields, phonons or spin–orbit coupling", "program": "dft", "known_error": "We have no test on magnets, and in our tests on 54 other crystals with direct gaps over 1.2 eV, it missed the refractive index measured below the gap by 3% on average."}, "notes": ["In a magnet one shift for all transitions is crude, and those within an ion's own shell, which colour many such crystals, are missing.", "The onsets share the error of HSE06's gap. In our tests on 44 magnetic insulators of 3d metals, HSE06 missed the measured gap, mostly an edge of absorption, by 0.7 eV on average, and was usually too wide.", "The remaining notes are on the crystal's structure and ground state.", "In our tests on oxides of divalent Mn or Ni, the gap in r²SCAN with a U was mostly too narrow, by up to 1.8 eV.", "r²SCAN+U can choose the wrong magnetic order, or give one to a crystal that really has none."], "structure": {"cell": {"a": 6.169, "c": 8.588}, "sites": [["Mn", "4a", 0, 0.2527, 0], ["Mn", "4c", 0.2512, 0.2512, 0.625], ["Ti", "4b", 0.5, 0.245, 0], ["O", "8d", 0.0354, 0.2716, 0.2538], ["O", "8d", 0.2702, 0.4845, 0.0209]], "relaxed_in": "r²SCAN+U (U = 1.7 eV on Mn and 1.4 eV on Ti)", "starting_structure": "a calculated one from the Materials Project"}, "values": {"refractive_index_at_long_wavelengths": 2.15, "electronic_permittivity": 4.61, "refractive_index_at_589_nm": 2.25, "refractive_index_at_589_nm_by_polarisation": {"across c": 2.25, "along c": 2.23}, "birefringence_at_long_wavelengths": 0.018, "birefringence_at_589_nm": 0.024, "abbe_number": 13, "onset_of_direct_absorption_at_1_per_μm_eV": 3.06, "onset_above_band_gap_eV": 0.29, "onset_of_direct_absorption_at_10_per_μm_eV": 3.37, "direct_absorption_at_589_nm_per_μm": 0, "efficiency_of_an_ideal_solar_cell_0.5_μm_thick_by_direct_absorption_percent": 4.0}, "ground_state": {"method": "r²SCAN+U", "program": "dft", "energy_above_hull_meV_per_atom": 0, "magnetic_order": "ferrimagnetic"}, "notes_on_the_results": {"notes": ["Every transition is moved up by 0.95 eV, which makes the least direct gap 2.87 eV, as in HSE06. The band gap in HSE06 is 2.77 eV, and without a phonon or the flip of a spin nothing is absorbed between the two.", "The transition across r²SCAN+U's least direct gap, at Γ, is weak: its Kane energy 2|p|²/m is 0.05 eV, as a mean over polarisations (0.00 across c and 0.15 along c). The first transition at that point whose mean Kane energy is 1 eV or more lies 1.85 eV higher.", "Some polarisation reaches 1 per μm at 2.98 eV, and at 3.07 eV all of them do, a spread of 0.09 eV. By axis, it is first reached at 3.07 eV across c and 2.98 eV along c.", "Up to 10 eV, the mean ε₂, smoothed, has peaks of 2.2 at 3.6 eV, 2.7 at 4.4 eV and 5.7 at 9.0 eV.", "Sunlight (AM1.5G) offers 3.3 mA/cm² above the band gap of 2.77 eV, of which a film 500 nm thick on a mirror, with no reflection at its front, absorbs 1.8 by direct transitions. With only the radiative loss of a perfect absorber with that gap, a film's efficiency would be 4.0%."]}, "run_times": {"this_property": ["HSE06 single point with band energies (28 atoms, 32 k-points, bands at 2 k-points, spin-polarised): 4.1 min on 16 vCPUs (AMD EPYC).", "r²SCAN+U single point with independent-particle optics, 2 runs (28 atoms, 180 k-points, spin-polarised): 83 s (1 k-point for the optics, 98 empty bands) and 22 min (135 empty bands) on 16 vCPUs (AMD EPYC).", "Together these used 7.2 vCPU-hours."]}}